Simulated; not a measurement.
{"formula": "KAgGaF6", "space_group": "C2", "property": "Bader charges", "method": {"name": "r²SCAN, with Bader's analysis of the density", "program": "our DFT code", "known_error": "In our tests on over 100 crystals, our DFT code's and VASP's mean charges of an element differed by 0.01 e in the median, and by about 0.3 e at most, in perchlorates, where our DFT code's match a calculation with all the electrons."}, "notes": ["Sites are numbered by element in the order of the structure's list, and are given only where an element's atoms differ by 0.05 e or more.", "A Bader charge is not an oxidation state: in a salt it's usually smaller, and in an alloy it also counts how the atoms share the space.", "Our own script averages the atoms' charges, and gives any maximum of the density on a bond between two like atoms of a non-metal or metalloid to those atoms.", "The remaining notes are on the crystal's structure and ground state.", "r²SCAN can choose the wrong magnetic order, or give one to a crystal that really has none."], "caution": "The crystal's structure or ground state is in some doubt; see the notes after the results.", "values": {"mean_charges_e": {"K": 0.92, "Ag": 1.27, "Ga": 2.19, "F": -0.73}, "charges_of_unlike_sites_e": {"F1": -0.7, "F2": -0.77, "F3": -0.71}, "mean_basin_volumes_Å3": {"K": 20.6, "Ag": 16.2, "Ga": 6.5, "F": 16.1}}, "structure": {"cell": {"a": 5.705, "b": 9.345, "c": 5.524, "beta": 91.87}, "sites": [["K", "2a", 0, 0, 0], ["Ag", "2b", 0, 0.6718, 0.5], ["Ga", "2b", 0, 0.3341, 0.5], ["F", "4c", 0.1253, 0.4901, 0.6948], ["F", "4c", 0.1356, 0.2047, 0.7139], ["F", "4c", 0.2112, 0.8325, 0.6753]], "relaxed_in": "r²SCAN", "starting_structure": "a calculated one from the Alexandria database"}, "ground_state": {"method": "r²SCAN", "program": "our DFT code", "energy_above_hull_meV_per_atom": 44, "magnetic_order": "ferromagnetic", "kind_of_order_is_decided_in_this_method": false}, "notes_on_the_results": {"notes": ["The basins leave out 5% of the cell, where the density is under 0.001 electrons per bohr³.", "The remaining notes are on the crystal's structure and ground state.", "The magnetic order is undecided, since the lowest states are too close to rank with confidence.", "Without a U, the gap in r²SCAN of a compound with moments on an open d shell can be several times too narrow."]}, "run_times": {"this_property": ["Our DFT code, r²SCAN single point with Bader charges (9 atoms, 256 k-points, spin-polarised): 29 s on 16 vCPUs (Intel Xeon)."]}}